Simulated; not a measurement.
{"formula": "Na2CuV2O4F6·2H2O", "space_group": "P2_1/c", "property": "relaxed structure and formation energy", "method": {"name": "r²SCAN", "program": "dft", "known_error": "On oxides and halides in our tests, it missed measured formation enthalpies by 0.07 eV per atom and volumes by 1% on average. Its competing phases and elements may have used any of our builds. Put on one zero, their energies agreed within 0.13 meV per atom in nine of ten, but about one magnetic run in fifty ended in another state."}, "notes": ["The hull is built from a list of measured and predicted phases of these elements, in the same method. Most of those were relaxed by a learned potential and then loosely by DFT, which in a few left the potential's cell as it was.", "In our tests the cohesive energies of 22 transition metals missed by 0.4 eV per atom on average, and a compound carries its elements' errors in proportion.", "A label such as O1 counts that element's sites, in the structure's order.", "Our list of phases has no other structure of this formula, so none was compared.", "r²SCAN can choose the wrong magnetic order, or give one to a crystal that really has none."], "caution": "Some of these results are doubtful; see the notes after them.", "values": {"formation_energy_eV_per_atom": -2.189, "energy_above_hull_meV_per_atom": 0, "cohesive_energy_eV_per_atom": 4.43, "band_gap_eV": 1.29, "gap_is_direct": false, "least_direct_gap_eV": 1.36, "density_g_per_cm3": 3.25, "volume_Å3_per_atom": 10.35, "magnetic_order": "ferromagnetic", "kind_of_order_is_decided_in_this_method": false, "net_moment_μB_per_formula_unit": 1.0, "dimensions_of_bonding": 3, "is_polar": false, "nearest_neighbours_Å": {"O–H": 0.98, "V–O": 1.6, "V–F": 1.86, "Cu–O": 1.93, "Na–F": 2.24}, "neighbours": {"Na": "6 F at 2.24 to 2.49 Å and 1 O at 2.57 Å", "Cu": "6 O (2 at 1.93, 2 at 2.04 and 2 at 2.25 Å) [CuO₆ octahedron, uneven bonds, angles 86 to 94°]", "V": "2 O at 1.60 and 1.69 Å (106° apart) and 4 F at 1.86 to 2.19 Å [VO₂F₄ octahedron, uneven bonds, angles 71 to 106°]", "O1": "2 H at 0.98 Å (105° apart) and 1 Cu at 2.04 Å", "O2": "1 V at 1.60 Å and 1 Cu at 2.25 Å (V–O–Cu 148°)", "O3": "1 V at 1.69 Å, 1 Cu at 1.93 Å (V–O–Cu 134°) and 1 Na at 2.57 Å", "H1": "1 O at 0.98 Å, facing 1 O at 2.00 Å (O–H···O 167°)", "H2": "1 O at 0.98 Å, facing 1 F at 1.89 Å (O–H···F 143°)", "F1 and F2": "1 V at 1.86 to 1.89 Å and 2 Na at 2.24 to 2.49 Å", "F3": "2 V at 2.07 and 2.19 Å and 2 Na at 2.24 and 2.43 Å"}, "shortest_distances_of_other_pairs_Å": {"Na–Na": 3.25, "Na–V": 3.32, "Cu–V": 3.33, "V–V": 3.47, "Na–Cu": 3.98}, "lowest_mixture_of_other_formulas": [{"formula": "NaVO2F2", "space_group": "P2_1", "share_of_atoms": 0.429, "formation_energy_eV_per_atom": -2.819, "structure_is_from": "the Materials Project"}, {"formula": "H2O", "space_group": "Cmc2_1", "share_of_atoms": 0.214, "formation_energy_eV_per_atom": -1.045, "structure_is_from": "the Materials Project"}, {"formula": "Cu(OH)F", "space_group": "P2_1/c", "share_of_atoms": 0.191, "formation_energy_eV_per_atom": -1.308, "structure_is_from": "the Materials Project"}, {"formula": "NaVOF4", "space_group": "P2_1/c", "share_of_atoms": 0.167, "formation_energy_eV_per_atom": -2.996, "structure_is_by_analogy": true}], "energy_above_that_mixture_meV_per_atom": -8}, "structure": {"cell": {"a": 8.105, "b": 5.248, "c": 10.224, "beta": 88.71}, "sites": [["Na", "4e", 0.4498, 0.0427, 0.836], ["Cu", "2a", 0, 0, 0], ["V", "4e", 0.2881, 0.5478, 0.995], ["O", "4e", 0.0413, 0.5845, 0.6909], ["O", "4e", 0.1379, 0.1355, 0.5362], ["O", "4e", 0.2021, 0.6729, 0.4516], ["H", "4e", -0.0143, 0.567, 0.2575], ["H", "4e", 0.1594, 0.6116, 0.7026], ["F", "4e", 0.3285, 0.0739, 0.3259], ["F", "4e", 0.3351, 0.6617, 0.1654], ["F", "4e", 0.4676, 0.2181, 0.5385]], "relaxed_in": "r²SCAN", "before_relaxation": {"source": "a calculated one from the Materials Project", "space_group": "P2_1/c", "cell": {"a": 8.315, "b": 5.366, "c": 10.436, "beta": 90.37}, "sites": [["Na", "4e", 0.4509, 0.0504, 0.8374], ["Cu", "2a", 0, 0, 0], ["V", "4e", 0.2887, 0.5486, 0.9957], ["O", "4e", 0.0408, 0.5797, 0.6921], ["O", "4e", 0.1421, 0.1408, 0.5339], ["O", "4e", 0.199, 0.6726, 0.4552], ["H", "4e", 0.0114, 0.5582, 0.2612], ["H", "4e", 0.156, 0.5581, 0.713], ["F", "4e", 0.3205, 0.0643, 0.3236], ["F", "4e", 0.3401, 0.6493, 0.1658], ["F", "4e", 0.4716, 0.2197, 0.5348]]}}, "notes_on_the_results": {"notes": ["DFT reaches this structure both by itself and after a learned potential has taken the relaxation's first steps. No distortion of lower symmetry was looked for, except any that an order of spins or orbitals brings, so the crystal may be unstable against one.", "The lowest orders that were compared lie within 1 meV per magnetic atom of each other, so in this method the crystal would order only below about 10 K, if at all, unless other pairs of spins couple more strongly.", "Through its 1 O and 6 F, Na shares edges with 3 Na and 3 V, and corners with 1 Cu and 3 V. Through its 6 O, Cu shares corners with 2 Na and 4 V. Through its 2 O and 4 F, V shares edges with 3 Na and 1 V, and corners with 3 Na and 2 Cu.", "The formation energy is relative to bcc Na, fcc Cu, bcc V, O₂ molecules, H₂ molecules and F₂ molecules.", "The relaxed crystal is itself among the listed phases, one from the Materials Project, and the Materials Project or the COD lists a sample in its space group.", "The magnetic order is undecided, since the lowest states are too close to rank with confidence.", "The band gap is indirect, from the zone-boundary point k = (0.5, 0.5, 0.5) to the zone-boundary point k = (0.5, 0, 0). Both edges of the gap belong to the minority spin. The least direct gap within one spin lies at a point near k = (0.42, 0.4, 0). Here k is in the reciprocal axes of the conventional cell.", "Without a U, the gap in r²SCAN of a compound with moments on an open d shell can be several times too narrow."]}, "run_times": {"relaxation_and_ground_state": ["The learned potential PET-OMat, first guess at the structure, which DFT may not use (42 atoms): 21 s on 4 vCPUs (AMD EPYC).", "r²SCAN single point, 17 runs (spin-polarised): from 10 s (42 atoms, 24 k-points, light settings) to 1.7 min (84 atoms, 50 k-points) on 16 vCPUs (AMD EPYC), summing to 8.2 min.", "r²SCAN single point (42 atoms, 24 k-points, light settings): 17 s on 4 vCPUs (AMD EPYC).", "r²SCAN relaxation, 2 runs (42 atoms, spin-polarised): 27 s (12 k-points, 10 steps) and 45 s (24 k-points, 11 steps) on 16 vCPUs (AMD EPYC).", "r²SCAN single point with band energies, 2 runs (42 atoms, 100 k-points, spin-polarised): 40 s (bands at 30 k-points) and 58 s (bands at 74 k-points) on 16 vCPUs (AMD EPYC).", "Together these used 3.0 vCPU-hours."]}}